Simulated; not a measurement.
{"property": "hyperfine couplings of a paramagnetic defect, as ESR and ENDOR would see them", "host": "wurtzite GaN", "formula": "GaN", "defect": "Ga on a site of N", "symbol": "Ga_N", "charge": 1, "spin_S": "3/2", "method": "Every coupling is calculated by DFT, and not measured, in the plane-wave PAW program VASP 6.6.1 (a patched build), with the tensors as in Szász, Hornos, Marsman and Gali (Phys. Rev. B 88, 075202). Each is under its method's name: the screened hybrid HSE06; DD-PBE0, an unscreened hybrid with a share of 1/ε∞ = 0.184 of exact exchange (with ε∞ from r²SCAN in our DFT code); the meta-GGA r²SCAN; or the GGA PBEsol. With less exact exchange a trapped carrier tends to spread further. The cell has 156 sites, on r²SCAN's lattice from our DFT code, with the Γ point alone, a cutoff of 405 eV and the PAW files Ga_d_GW and N. The starting structure and the spin came from an earlier search over sites, shapes and spins, in r²SCAN and HSE06 in our DFT code. HSE06 relaxed it at that spin, aiming at forces under 0.05 eV/Å. Each method was then made self-consistent at that one structure and spin, from HSE06's orbitals. To show the one k-point's error, which is probably smaller in the hybrids, PBEsol was also run on a 2×2×2 Monkhorst–Pack mesh. The contact term includes VASP's perturbative term for the core's polarisation at N, which VASP finds with a GGA's potential in every method. It leaves out the frozen core's polarisation at Ga. No zero-field splitting is given, since this method can't give one for spins on heavier atoms or on separate anions. The calculation is scalar-relativistic, with no spin–orbit coupling, and so has no g shift and no orbital term. It has no vibrations either. Nuclear spins, moments and abundances are from EasySpin's table, after Stone (IAEA INDC(NDS)-0658 and 0650).", "lab_check": "For nuclei other than transition-metal guests' own, the method passed its check against 73 measured couplings of 45 centres: HSE06's median error in a coupling's size was 7%, with 65 within 30%. DD-PBE0's was 7%, r²SCAN's 10% and PBEsol's 19%. HSE06's median error in 16 measured quadrupole couplings' sizes was 8%, and 58 of 71 centres had the point group of their source's model. Signs weren't checked, and many of the measured values were read from abstracts or from others' tables. Another 8 measured centres have no finished calculation.", "known_error": "In tests in HSE06 on a few centres, the largest coupling of the atom with the most spin changed by up to 7% in a cell twice as large (5 centres, in SiC, AlN, Si₃N₄ and HfO₂), by up to 3% with a higher cutoff and finer grids (9 centres), and by under 1% when relaxed further (10). In the first two of those tests, weaker couplings changed by up to 11% and 6%. All of those were at the Γ point. For five more centres in smaller cells of InGaZnO₄, In₂O₃ and ZnO, three of them at a mean-value point, the higher cutoff and finer grids changed none by over 4%. In narrower gaps the spin reaches further, and the errors are larger: for Se⁺ in Si, in PBEsol, 512 sites on a mesh changed the nearest Si's coupling by about 20%, and a weaker one by over a factor of two. Each PAW file was tested on a few small radicals or free ions, against all-electron X2C in PySCF in the same functional, with the coupling's operator by our own code. Each isotope below has VASP's error in a for the worst test with s-like spin, and for the worst with pure p or d spin, whose a comes from polarisation alone, where there was such a test. Those errors are percentages of the all-electron HSE06 value, and a positive one lies on the side away from zero. With p or d spin, much of r²SCAN's and PBEsol's difference from HSE06 in a is this error in the core's treatment, so b and the atoms' spins compare the functionals more fairly. The field gradients weren't tested in that way. Quadrupole couplings of B, Zn, Ga, Ge and In may be somewhat off. Searching 47 defects again, with three times the random moves, found a state that was over 0.1 eV lower at 5 of their 154 stable charges (3%), all in oxides.", "definitions": "Couplings are for H = S·A·I, with the state's whole spin S, and include the sign of the isotope's magnetic moment. The isotropic part a is the contact term. The axial part b is half of the dipolar principal value of largest size, so an axial tensor has a + 2b along its axis and a − b across it. At g = 2, 28.0 MHz splits a line by 1 mT. Vzz is the electric field gradient's principal value of largest size, and η is |Vxx − Vyy|/|Vzz|. In the methods other than HSE06, b and Vzz are from the principal values whose axes lie nearest to HSE06's. An atom's spin is the net spin, in electrons, of all the space that is nearer to it than to any other atom, so a vacancy's is shared among its neighbours. The parts by angular momentum are those within its PAW sphere, which misses much of a diffuse orbital and can take in some of a neighbour's. Places are in Å from the defect's middle. They and the axes are in the Cartesian frame of the primitive cell below. A small v is a vacancy.", "structure_in_HSE06": {"in_words": "One Ga lies on a 4-fold site of N, with 4 Ga at 2.33 to 2.34 Å.", "atoms_as_element_x_y_z_spin": ["Ga 0.00 0.00 0.00 1.08", "Ga 1.89 1.08 0.84 0.21", "Ga -1.89 1.08 0.83 0.21", "Ga 0.00 -2.18 0.83 0.21", "Ga 0.00 0.00 -2.34 0.19"]}, "spin_on_all_atoms_by_element": {"HSE06": {"Ga": 2.0, "N": 1.01}, "DD-PBE0": {"Ga": 1.97, "N": 1.03}, "r²SCAN": {"Ga": 1.92, "N": 1.08}, "PBEsol": {"Ga": 1.91, "N": 1.09}, "PBEsol on the mesh": {"Ga": 1.91, "N": 1.09}}, "isotopes": {"⁶⁹Ga": {"I": "3/2", "γ/2π_MHz/T": 10.248, "Q_barn": 0.171, "natural_abundance_percent": 60.108, "tests_on_radicals": {"with s-like spin": {"all_electron_a_in_HSE06_MHz": 1783, "VASP's_error_percent": {"HSE06": -1, "r²SCAN": -3, "PBEsol": 0}}, "with pure p spin": {"all_electron_a_in_HSE06_MHz": -310, "VASP's_error_percent": {"HSE06": 22, "r²SCAN": 31, "PBEsol": 5}}, "VASP's_error_in_b_in_HSE06_percent": -2}}, "¹⁴N": {"I": "1", "γ/2π_MHz/T": 3.078, "Q_barn": 0.02044, "natural_abundance_percent": 99.632, "tests_on_radicals": {"with s-like spin": {"all_electron_a_in_HSE06_MHz": 127, "VASP's_error_percent": {"HSE06": 2, "r²SCAN": 13, "PBEsol": 5}}, "with pure p spin": {"all_electron_a_in_HSE06_MHz": 26.2, "VASP's_error_percent": {"HSE06": 6, "r²SCAN": 67, "PBEsol": 22}}, "VASP's_error_in_b_in_HSE06_percent": 3}}}, "about_the_shells": "No symmetry was imposed on the runs. The approximate point group has those of the crystal's operations that keep the nearby atoms within 0.07 Å (0.2 Å in a flexible network, if its bonds match), and the main spins and their couplings within 15%, in HSE06 or on a mesh if one was run. Spins and tensors are averaged over it, since the supercell and its k-point often have less symmetry than the defect. Where they split like nuclei by more than that, the group found is too low. A shell is the nuclei of one element that lie about as far from the defect's middle and whose principal values match within about 5% of the largest, by symmetry or by chance. Its values are their mean, and its place, neighbours and axis are those of one of them. Only the defect's own atoms, those with the most spin and the most strongly coupled are given, and none that lies nearly as close to the defect's image in the next cell. The values are for one frozen structure, whose spin can be gathered on fewer atoms than ESR finds. A real centre that hops or tunnels between like distortions shows their average, and one on another of the host's sites may differ.", "approximate_point_group": "C3v", "shells": [{"nucleus": "⁶⁹Ga", "count": 1, "role": "the defect's own and the one with the most spin in HSE06", "place_Å": "0.00 0.00 0.00", "neighbours": "4 Ga at 2.33 to 2.34 Å", "spin_on_each_atom": {"HSE06": 1.085, "DD-PBE0": 1.064, "r²SCAN": 1.051, "PBEsol": 0.99, "PBEsol on the mesh": 0.986}, "spin_in_its_sphere_in_HSE06": {"p": 0.749, "d": 0.008}, "axial_b_MHz": {"HSE06": 0.13, "DD-PBE0": 0.13, "r²SCAN": 0.14, "PBEsol": 0.13, "PBEsol on the mesh": 0.09}, "principal_values_in_HSE06_MHz": [-127, -127, -126], "quadrupole_coupling_eQVzz/h_MHz": {"HSE06": -0.72, "DD-PBE0": -0.62, "r²SCAN": -0.51, "PBEsol": -0.27, "PBEsol on the mesh": -0.44}}, {"nucleus": "⁶⁹Ga", "count": 3, "place_Å": "1.89 1.08 0.84", "from_the_nearest_atom_with_the_most_spin_Å": 2.33, "neighbours": "3 N at 1.92 Å and 1 Ga at 2.33 Å", "spin_on_each_atom": {"HSE06": 0.209, "DD-PBE0": 0.207, "r²SCAN": 0.199, "PBEsol": 0.198, "PBEsol on the mesh": 0.197}, "spin_in_its_sphere_in_HSE06": {"s": 0.021, "p": 0.105, "d": 0.026}, "isotropic_a_MHz": {"HSE06": 116, "DD-PBE0": 114, "r²SCAN": 108, "PBEsol": 117, "PBEsol on the mesh": 117}, "axial_b_MHz": {"HSE06": 25.0, "DD-PBE0": 24.8, "r²SCAN": 24.7, "PBEsol": 23.4, "PBEsol on the mesh": 23.3}, "principal_values_in_HSE06_MHz": [166, 90.6, 90.6], "axis_of_b_in_HSE06": "0.82 0.47 0.34", "quadrupole_coupling_eQVzz/h_MHz": {"HSE06": 32.7, "DD-PBE0": 32.2, "r²SCAN": 30.4, "PBEsol": 30.1, "PBEsol on the mesh": 30.5}, "η_in_HSE06": 0.01}, {"nucleus": "⁶⁹Ga", "count": 1, "place_Å": "0.00 0.00 -2.34", "from_the_nearest_atom_with_the_most_spin_Å": 2.34, "neighbours": "3 N at 1.92 Å and 1 Ga at 2.34 Å", "spin_on_each_atom": {"HSE06": 0.185, "DD-PBE0": 0.183, "r²SCAN": 0.176, "PBEsol": 0.177, "PBEsol on the mesh": 0.176}, "spin_in_its_sphere_in_HSE06": {"s": 0.011, "p": 0.095, "d": 0.029}, "isotropic_a_MHz": {"HSE06": 55.3, "DD-PBE0": 54.5, "r²SCAN": 48.5, "PBEsol": 63.0, "PBEsol on the mesh": 64.9}, "axial_b_MHz": {"HSE06": 23.9, "DD-PBE0": 23.7, "r²SCAN": 23.6, "PBEsol": 22.4, "PBEsol on the mesh": 22.2}, "principal_values_in_HSE06_MHz": [103, 31.4, 31.4], "axis_of_b_in_HSE06": "0.00 0.00 1.00", "quadrupole_coupling_eQVzz/h_MHz": {"HSE06": 38.3, "DD-PBE0": 37.7, "r²SCAN": 36.1, "PBEsol": 35.2, "PBEsol on the mesh": 35.6}, "η_in_HSE06": 0.0}, {"nucleus": "⁶⁹Ga", "count": 6, "place_Å": "4.85 0.93 0.71", "from_the_nearest_atom_with_the_most_spin_Å": 4.99, "neighbours": "4 N at 1.92 to 1.95 Å", "spin_on_each_atom": {"HSE06": 0.008, "DD-PBE0": 0.008, "r²SCAN": 0.008, "PBEsol": 0.01, "PBEsol on the mesh": 0.01}, "spin_in_its_sphere_in_HSE06": {"s": 0.002, "p": 0.004, "d": 0.002}, "isotropic_a_MHz": {"HSE06": 10.3, "DD-PBE0": 11.1, "r²SCAN": 11.7, "PBEsol": 14.4, "PBEsol on the mesh": 16.9}, "axial_b_MHz": {"HSE06": 1.2, "DD-PBE0": 1.25, "r²SCAN": 1.34, "PBEsol": 1.37, "PBEsol on the mesh": 1.35}, "principal_values_in_HSE06_MHz": [12.7, 9.26, 8.87], "axis_of_b_in_HSE06": "0.68 0.61 0.41", "quadrupole_coupling_eQVzz/h_MHz": {"HSE06": -7.83, "DD-PBE0": -7.77, "r²SCAN": -7.64, "PBEsol": -7.52, "PBEsol on the mesh": -7.52}, "η_in_HSE06": 0.35}, {"nucleus": "⁶⁹Ga", "count": 1, "place_Å": "-0.01 0.00 3.27", "from_the_nearest_atom_with_the_most_spin_Å": 3.27, "neighbours": "4 N at 1.96 to 1.97 Å", "spin_on_each_atom": {"HSE06": 0.004, "DD-PBE0": 0.004, "r²SCAN": 0.002, "PBEsol": 0.007, "PBEsol on the mesh": 0.007}, "spin_in_its_sphere_in_HSE06": {"s": -0.002, "p": -0.003, "d": 0.001}, "isotropic_a_MHz": {"HSE06": -11.4, "DD-PBE0": -10.8, "r²SCAN": -10.3, "PBEsol": -8.32, "PBEsol on the mesh": -9.39}, "axial_b_MHz": {"HSE06": 0.16, "DD-PBE0": 0.16, "r²SCAN": 0.13, "PBEsol": 0.2, "PBEsol on the mesh": 0.21}, "principal_values_in_HSE06_MHz": [-11.6, -11.6, -11.1], "axis_of_b_in_HSE06": "0.00 0.00 1.00", "quadrupole_coupling_eQVzz/h_MHz": {"HSE06": 1.03, "DD-PBE0": 0.94, "r²SCAN": 1.09, "PBEsol": 0.63, "PBEsol on the mesh": 0.72}, "η_in_HSE06": 0.0}, {"nucleus": "⁶⁹Ga", "count": 3, "place_Å": "-1.64 0.94 -4.57", "from_the_nearest_atom_with_the_most_spin_Å": 4.94, "neighbours": "4 N at 1.92 to 1.96 Å", "spin_on_each_atom": {"HSE06": 0.007, "DD-PBE0": 0.008, "r²SCAN": 0.008, "PBEsol": 0.009, "PBEsol on the mesh": 0.009}, "spin_in_its_sphere_in_HSE06": {"s": 0.001, "p": 0.005, "d": 0.002}, "isotropic_a_MHz": {"HSE06": 7.28, "DD-PBE0": 7.92, "r²SCAN": 8.4, "PBEsol": 10.5, "PBEsol on the mesh": 13.2}, "axial_b_MHz": {"HSE06": 1.36, "DD-PBE0": 1.41, "r²SCAN": 1.51, "PBEsol": 1.58, "PBEsol on the mesh": 1.51}, "principal_values_in_HSE06_MHz": [10.0, 5.98, 5.85], "axis_of_b_in_HSE06": "-0.20 0.11 0.97", "quadrupole_coupling_eQVzz/h_MHz": {"HSE06": -10.8, "DD-PBE0": -10.7, "r²SCAN": -10.6, "PBEsol": -10.4, "PBEsol on the mesh": -10.4}, "η_in_HSE06": 0.7}, {"nucleus": "¹⁴N", "count": 3, "place_Å": "-1.65 0.95 -2.62", "from_the_nearest_atom_with_the_most_spin_Å": 3.23, "neighbours": "4 Ga at 1.92 to 1.95 Å", "spin_on_each_atom": {"HSE06": 0.081, "DD-PBE0": 0.082, "r²SCAN": 0.085, "PBEsol": 0.083, "PBEsol on the mesh": 0.082}, "spin_in_its_sphere_in_HSE06": {"s": 0.006, "p": 0.052}, "isotropic_a_MHz": {"HSE06": 5.62, "DD-PBE0": 5.49, "r²SCAN": 6.31, "PBEsol": 5.13, "PBEsol on the mesh": 5.41}, "core's_part_of_a_in_HSE06_MHz": -1.26, "axial_b_MHz": {"HSE06": 1.39, "DD-PBE0": 1.4, "r²SCAN": 1.48, "PBEsol": 1.36, "PBEsol on the mesh": 1.33}, "principal_values_in_HSE06_MHz": [8.4, 4.24, 4.22], "axis_of_b_in_HSE06": "0.58 -0.33 0.74", "quadrupole_coupling_eQVzz/h_MHz": {"HSE06": 0.58, "DD-PBE0": 0.58, "r²SCAN": 0.57, "PBEsol": 0.55, "PBEsol on the mesh": 0.55}, "η_in_HSE06": 0.11}, {"nucleus": "¹⁴N", "count": 9, "place_Å": "-1.64 2.82 0.06", "from_the_nearest_atom_with_the_most_spin_Å": 3.26, "neighbours": "4 Ga at 1.92 to 1.96 Å", "spin_on_each_atom": {"HSE06": 0.073, "DD-PBE0": 0.074, "r²SCAN": 0.077, "PBEsol": 0.076, "PBEsol on the mesh": 0.075}, "spin_in_its_sphere_in_HSE06": {"s": 0.006, "p": 0.047}, "isotropic_a_MHz": {"HSE06": 5.27, "DD-PBE0": 5.18, "r²SCAN": 5.96, "PBEsol": 4.96, "PBEsol on the mesh": 5.32}, "core's_part_of_a_in_HSE06_MHz": -1.14, "axial_b_MHz": {"HSE06": 1.29, "DD-PBE0": 1.3, "r²SCAN": 1.38, "PBEsol": 1.28, "PBEsol on the mesh": 1.24}, "principal_values_in_HSE06_MHz": [7.85, 3.98, 3.97], "axis_of_b_in_HSE06": "-0.47 0.88 -0.06", "quadrupole_coupling_eQVzz/h_MHz": {"HSE06": 0.46, "DD-PBE0": 0.46, "r²SCAN": 0.45, "PBEsol": 0.43, "PBEsol on the mesh": 0.43}, "η_in_HSE06": 0.28}], "agreement_between_methods": {"about": "Each is against HSE06. The overlap is 1 − Σ|s − s′|/Σ(|s| + |s′|) over all atoms, and is 1 where their spins are the same. The counts and the mean are over the shells above that have a principal value of 5 MHz or more in HSE06, and the mean is of the changes' sizes, in the principal value whose axis lies nearest to that of HSE06's largest.", "DD-PBE0": {"overlap_of_the_atoms'_spins": 0.99, "shells_with_the_same_sign_of_a": "8 of 8", "same_strongest_shell": true, "mean_change_in_the_largest_principal_value_percent": 4}, "r²SCAN": {"overlap_of_the_atoms'_spins": 0.97, "shells_with_the_same_sign_of_a": "8 of 8", "same_strongest_shell": true, "mean_change_in_the_largest_principal_value_percent": 9}, "PBEsol": {"overlap_of_the_atoms'_spins": 0.95, "shells_with_the_same_sign_of_a": "8 of 8", "same_strongest_shell": true, "mean_change_in_the_largest_principal_value_percent": 24}}, "host_crystal": {"space_group": "P6_3mc", "primitive_cell_Å": ["3.1839 0.0000 0.0000", "-1.5920 2.7574 0.0000", "0.0000 0.0000 5.1846"], "supercell_matrix": [[3, -1, 1], [-2, -3, 2], [1, -2, -2]], "nearest_image_Å": 12.6}, "run_times": ["a rough start in PBEsol or PBEsol+U, an HSE06 relaxation, and the couplings in HSE06 and then in the three other methods, and in PBEsol on a mesh, in VASP (156 atoms): 7,522 s on 32 vCPUs (AMD EPYC)."]}